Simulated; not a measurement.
{"formula": "Ag2MnSnSe4", "space_group": "Pmn2_1", "property": "lattice thermal conductivity", "of": {"temperature_K": 600}, "method": {"name": "the phonons' Boltzmann equation with three-phonon, four-phonon and isotope scattering but none by spins, and wave-like tunnelling between branches, on forces from r²SCAN+rVV10", "program": "The DFT code, phono3py 4.13 and FourPhonon 1.3, with our own scripts for the force constants", "known_error": "In our tests near 300 K, some in PBEsol, crystals that were too anharmonic for this method or had imaginary modes came out at 0.3 to 4 times the measured value."}, "notes": ["The crystal is taken as perfectly ordered, and any mixing of its elements on one kind of site, as in a solid solution, would usually lower the conductivity, and greatly if their masses differ widely.", "An element's sites are numbered in the order in which the structure lists them.", "Wavevectors q are in the reciprocal axes of the conventional cell.", "The values leave out spin–orbit coupling.", "The remaining notes are on the crystal's structure and ground state.", "Another structure of this formula, one from our own calculations in space group I-4, lies 7 meV per atom below the crystal.", "Without a U, the gap in r²SCAN+rVV10 of a compound with moments on an open d shell can be several times too narrow.", "r²SCAN+rVV10 can choose the wrong magnetic order, or give one to a crystal that really has none."], "caution": "Some of these results are doubtful; see the notes after them.", "structure": {"cell": {"a": 8.223, "b": 7.402, "c": 6.976}, "sites": [["Ag", "4b", 0.2549, 0.1804, 0], ["Mn", "2a", 0, 0.6579, 0.026], ["Sn", "2a", 0, 0.3339, 0.5194], ["Se", "2a", 0, 0.3417, 0.1538], ["Se", "2a", 0, 0.6492, 0.663], ["Se", "4b", 0.2477, 0.8409, 0.1276]], "relaxed_in": "r²SCAN+rVV10", "starting_structure": "a calculated one from the Materials Project"}, "values": {"conductivity_W_per_m_K": null}, "ground_state": {"method": "r²SCAN+rVV10", "program": "dft", "energy_above_hull_meV_per_atom": 22, "magnetic_order": "antiferromagnetic"}, "notes_on_the_results": {"notes": ["The conductivity isn't settled, since in displacements as large as thermal motion's at 600 K the cubic forces are 33.3% of the harmonic ones, and we trust force constants of the lattice at rest only up to 30%. The fitted force constants give no imaginary phonon.", "Its phonons' widths are on average 19.3% of their frequencies, counting none as over 100%, where we trust this perturbation theory only up to 8%. Without four-phonon scattering, whose calculated rates are unsure once they are so high, the mean width would be 9.9%. The solution itself came to 0.35 W/(m K), as a mean over directions. That and the figures below may be far off, and count as no values. In our tests, crystals that were too anharmonic mostly came out at 0.4 to 0.9 times their measured conductivities, but CuI at 4 times. The force constants were fitted to the forces in 46 randomly displaced supercells, without the long-range forces of Born charges, which couldn't be calculated.", "By direction, the solution came to 0.39 W/(m K) along a, 0.29 along b and 0.36 along c.", "The forces are those of the antiferromagnetic state that was calculated, at 0 K. Its spins then have less symmetry than the crystal, so the fit averages the force constants over their domains, and misses the harmonic forces by 0.9%. Heat that the spins carry is left out, and so is their scattering of phonons. That scattering would lower the lattice's part, above all where the spins are disordered. In our test at 300 K, MnF₂, MnO and MnTe, and NiO and Fe₂O₃ with a U, came out at 0.7 to 1.4 times their measured conductivities, but Cr₂O₃ at 3.4 times.", "The heat capacity is 1.54 MJ/(m³ K). In displacements as large as classical thermal motion's, the cubic forces are 33% of the harmonic ones. The strongest bonds set that figure, which says little of a loosely held atom. Over all the modes, most of which carry little heat, the phonons' widths are on average 19.3% of their frequencies, and would be 9.9% without four-phonon scattering. Four-phonon collisions make 45% of the scattering of those that carry the heat.", "Half of the heat is carried by phonons below 24 cm⁻¹, and nine tenths below 86, in a spectrum that reaches 248 and whose widest gap runs from 188 to 200. Half is carried by free paths of over 1.7 nm, in modes that hold 1.1% of the heat capacity. Half is carried by phonons that are faster than 1.2 km/s, and half by those that live longer than 1.4 ps. These medians follow whichever modes still carry the heat, so more scattering can raise them.", "By frequency, in steps of 20 cm⁻¹ from zero, the shares of the heat are 44, 16, 15, 11, 8 and 3%, with 3% above 120. By branch, counted from the lowest at each wavevector, the first 6 carry 20, 23, 3, 7, 1 and 1%, and the other 42 together 45%.", "These are the 8 modes with the largest shares of the heat on this mesh of 441 wavevectors, each with its number of equivalent wavevectors, its frequency, speed and lifetime, and their joint share: branch 2 at q = (0, 1/7, 1/9), ×4, 13 cm⁻¹, 1.5 km/s, 14 ps, 3.2%; branch 1 at q = (1/7, 0, 0), ×2, 7 cm⁻¹, 1.2 km/s, 39 ps, 3.2%; branch 4 at q = (0, 1/7, 0), ×2, 22 cm⁻¹, 3.2 km/s, 4.4 ps, 3.0%; branch 2 at q = (1/7, 0, 0), ×2, 8 cm⁻¹, 1.4 km/s, 25 ps, 2.7%; branch 1 at q = (1/7, 1/7, 0), ×4, 11 cm⁻¹, 1.2 km/s, 16 ps, 2.6%; branch 2 at q = (1/7, 1/7, 1/9), ×8, 15 cm⁻¹, 1.3 km/s, 8.5 ps, 2.6%; branch 2 at q = (0, 0, 1/9), ×2, 7 cm⁻¹, 1.3 km/s, 29 ps, 2.4%; branch 1 at q = (1/7, 0, 1/9), ×4, 10 cm⁻¹, 1.3 km/s, 13 ps, 2.3%. The modes nearest Γ also stand for the longer waves that the mesh misses, so their shares, and those of the lowest frequencies, depend on the mesh. The four-phonon rates are sampled at random, so the lifetime and share of a mode that is scattered mostly that way can be far off.", "It would be 45% higher without four-phonon scattering, the same with one isotope of each element, and the same by relaxation times, which treat every collision as resisting the flow. Tunnelling between modes gives 60% of it, or 0.21 W/(m K), which is left out of the shares of the heat above. Our own correction for the longest sound waves, which phono3py's mesh samples poorly, gives 6% of the conductivity. In grains of 100 nm, whose walls scatter every phonon, it is 0.33 W/(m K), or 94% as much. That includes 0.21 W/(m K) of tunnelling, which was calculated again with the walls' scattering added to the modes' widths. Of the heat in those grains, tunnelling aside, half is carried below 31 cm⁻¹ and nine tenths below 87, and the lowest three branches carry 41%. With tunnelling, the conductivity within such a grain is 0.38 W/(m K) along a, 0.28 along b and 0.34 along c. Tunnelling isn't calculated again for the mean values without four-phonon scattering and with one isotope of each element, but is held at 0.21 W/(m K).", "By the fitted force constants, the lowest optical mode at Γ is 19 cm⁻¹, moving the atoms mostly along a, with 68% of its kinetic energy on Ag and 32% on Se (16% on Se1 and 16% on Se2); and the lowest mode of the waves that double the cell, at q = (0, 0, 1/2), is 18 cm⁻¹, moving the atoms mostly along a, with 59% of its kinetic energy on Ag and 35% on Se (15% on Se1 and 13% on Se2). Under 40 cm⁻¹ the fit can be off by tens of cm⁻¹, and can hide a weak instability. A mode can be low because its atoms are heavy, so these shares needn't show which atom is held most loosely.", "At 600 K its phonons are strongly damped. Heat then also shifts their frequencies, which is left out, and can change the value by a third or more.", "A separate calculation of its harmonic spectrum, by frozen waves, found no imaginary mode at its own wavevectors."]}, "run_times": {"this_property": ["Drawing of randomly displaced supercells: 2 s on 4 vCPUs (AMD EPYC).", "r²SCAN+rVV10 single point, 50 runs (spin-polarised): from 37 s (96 atoms, 4 k-points) to 9.3 min (160 atoms, 2×2×2 k-mesh) on 16 vCPUs, summing to 2.0 h.", "PBEsol+U single point, 3 runs (32 atoms, spin-polarised): from 9 s (16 k-points) to 64 s (120 k-points) on 16 vCPUs, summing to 91 s.", "PBEsol+U search for the lowest filling of the orbitals (32 atoms, 4 k-points, spin-polarised, light settings): 2.0 min on 4 vCPUs (Intel Xeon).", "PBEsol+U relaxation, 2 runs (32 atoms, spin-polarised): 81 s (32 k-points, 6 steps) and 1.7 min (54 k-points, 2 steps) on 16 vCPUs (Intel Xeon).", "PBEsol+U single point with band energies, 3 runs (32 atoms, 120 k-points, spin-polarised): from 2.2 min (bands at 5 k-points) to 5.7 min (bands at 104 k-points) on 16 vCPUs (Intel Xeon), summing to 10 min.", "phono3py and FourPhonon, phonon Boltzmann transport with three-phonon scattering and randomly sampled four-phonon processes, after a fit of force constants to given forces (16 atoms, 441 three-phonon q-points): 3.6 min on 16 vCPUs (AMD EPYC).", "Together these used 37 vCPU-hours."]}}